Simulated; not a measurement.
{"material": "amorphous SiO₂/largely crystalline HfO₂ with an oxide layer of 75% Sr and 25% V", "family": "dipole layers between amorphous silica and largely crystalline hafnia", "design": {"dopant": "V", "codopant": "Sr", "share": 75}, "added_cations_1e14_per_cm2": {"Sr": 5.44, "V": 1.81}, "method": "Learned potentials made this structure. NEP89 quenched the two films, and PET-MAD relaxed them, and then, with every mass set to 25 u, melted the middle of the stack at 5000 K, held it at 3200 K for 4.5 ps, cooled it to 1400 K in 9 ps and then to 100 K, and relaxed it. r²SCAN at 500 eV (PAW, Γ point, dipole correction) then relaxed it for up to 12 steps, towards 0.12 eV/Å. Atoms tagged 0 stayed where the potentials put them, and those tagged 2 moved as one body. The undoped stacks' and crystalline oxides' values were calculated beforehand in the DFT code, with the same PAW files. A threshold shift is the vacuum step of a blank, which is the same stack with a layer of HfO₂, less this stack's.", "check_against_measurements": "This method missed its check: for six elements, differences between mean shifts were 0.32 V off, where 0.25 was allowed and predicting no change gives 0.44. That supports a large change's direction, and not its size. The other quantities are unchecked. Measured with Sr alone, in other stacks: the most negative of five caps of unknown dose (Kirsch et al., Applied Physics Letters, 2008), whose shifts were 0.25 to 0.6 V in size (Sivasubramani et al., VLSI Symposium 2007). No measured shift was compared for V.", "limits": "There is no silicon channel, gate metal or fixed charge, and the layer was put at the interface by hand. The potentials have no explicit long-range electrostatics. PET-MAD's energies favour large dipoles more than r²SCAN's do, so it probably exaggerates differences between layers. The slab's free faces can set its gap. The melt's height is fixed by an assumed volume for each oxide, which the added thickness mostly repeats.", "note": "This is one small glass. Its step scatters from glass to glass by 0.6 to 1.2 V, depending on the layer, so only the mean of many is a prediction. A state's shares are as the DFT code divides it among the atoms, and another division would give other shares.", "zero_of_the_shifts": "The blank only adds HfO₂ to HfO₂, which should shift nothing, yet its vacuum step lies 0.26 ± 0.05 V from that of the stack with no layer, for an unknown cause. So the zero of these shifts is unsure by about that much, and those from the blank were mostly more negative than the measured ones.", "threshold_shift_of_all_cells_V": {"mean": -0.966, "standard_error": 0.083, "cells": 128, "mean_from_the_stack_with_no_layer": -0.702}, "r2SCAN": {"vacuum_step_hafnia_less_silica_eV": 0.892, "slab_gap_eV": 2.734, "highest_filled_state_shares": {"O": 0.96, "Si": 0.0, "Hf": 0.04, "Sr": 0.0, "V": 0.0}, "lowest_empty_state_shares": {"O": 0.29, "Si": 0.0, "Hf": 0.05, "Sr": 0.01, "V": 0.66}, "threshold_shift_V": -2.037, "largest_force_left_eV_per_angstrom": 0.102, "dopants": {"Sr": {"effective_coordination_number": 5.12, "oxygen_bond_angstrom": 2.553, "share_of_its_oxygens_on_Si": 0.27, "share_of_its_oxygens_on_Hf": 0.59}, "V": {"effective_coordination_number": 3.91, "oxygen_bond_angstrom": 1.715, "share_of_its_oxygens_on_Si": 0.0, "share_of_its_oxygens_on_Hf": 0.5}}, "Si_O_Si_bridges": 46, "oxygens_on_one_Si": 4, "O_O_bonds": 0}, "structure_from_the_learned_potentials": {"cell_angstrom": [10.5, 10.5, 29.0], "elements": "O O O O O O O O O Si O O Si Si O Si Si Si O O O O O O O Si O O O O O Si O O O O O O O O O O Si Si Si O Si O O O Si O O O Si Si O O Si Si Si O Si O Si Si O O Si O Si Si O Hf O O Hf Hf Hf O O Hf Hf O O O O Hf O O O O Hf Hf Hf Hf Hf O O O O Hf Hf O O O Hf O Hf O O O Hf Hf O O Hf O O Hf O Hf O O O Hf Hf O O O O O O Hf O O O O O O O O O O Sr O Sr O O O V O Sr O Sr O O O Sr O Sr V O", "tags": "0110111011010100010100100010011100100001110011011111110100010000010011112111221212211112112211111122211222221222112122222212122111112212221211111111111111111111111", "positions_angstrom": [[2.528, 2.356, 7.648], [2.662, 8.112, 10.598], [9.634, 0.404, 10.407], [9.384, 2.866, 5.376], [2.899, 5.512, 12.812], [0.521, 4.453, 11.892], [6.093, 3.124, 12.754], [5.701, 1.542, 8.034], [2.755, 3.115, 11.868], [2.837, 6.853, 9.553], [9.777, 0.232, 5.645], [2.262, 5.483, 10.254], [1.121, 2.605, 8.422], [9.489, 0.478, 12.008], [4.651, 5.591, 5.106], [5.046, 5.304, 8.26], [5.757, 1.38, 6.421], [10.28, 9.754, 9.461], [10.267, 6.33, 7.461], [8.289, 1.498, 12.435], [6.161, 8.542, 7.763], [0.676, 4.146, 8.266], [6.654, 10.024, 9.993], [8.3, 8.687, 6.094], [2.06, 7.514, 8.246], [2.782, 2.344, 6.03], [4.254, 2.12, 10.052], [6.246, 7.569, 5.32], [6.214, 5.723, 7.228], [10.041, 8.334, 10.244], [1.361, 9.968, 9.224], [9.594, 5.072, 11.371], [2.756, 3.814, 5.342], [6.211, 10.37, 5.946], [6.959, 2.351, 10.333], [10.495, 1.789, 7.581], [9.468, 9.701, 8.1], [2.093, 6.323, 5.937], [4.251, 1.66, 5.808], [5.289, 8.248, 10.625], [1.451, 2.205, 9.935], [4.021, 9.719, 8.964], [6.706, 8.83, 6.266], [8.045, 3.649, 5.962], [2.752, 9.642, 10.006], [2.844, 0.327, 11.145], [3.29, 5.213, 5.924], [7.598, 7.86, 11.388], [0.305, 0.973, 12.757], [4.397, 6.498, 9.176], [2.835, 1.914, 10.754], [5.61, 4.09, 9.125], [6.413, 9.748, 12.809], [8.428, 4.083, 11.914], [1.117, 7.121, 6.975], [7.344, 2.758, 11.87], [1.428, 1.684, 5.381], [7.371, 4.934, 5.134], [9.78, 4.975, 8.227], [2.168, 4.667, 11.693], [6.162, 5.963, 5.623], [6.855, 2.518, 5.986], [9.676, 9.382, 6.529], [8.59, 4.231, 7.402], [10.389, 1.69, 5.949], [5.53, 9.102, 9.183], [3.717, 4.89, 7.455], [0.492, 8.458, 6.284], [6.475, 9.097, 11.394], [9.385, 5.278, 9.784], [5.661, 2.478, 9.367], [9.168, 8.044, 11.566], [3.522, 9.124, 23.894], [1.826, 0.017, 19.545], [9.781, 8.078, 19.2], [9.538, 0.897, 15.296], [1.774, 2.723, 23.464], [1.774, 7.972, 23.462], [9.894, 1.203, 17.228], [7.025, 6.683, 23.83], [0.77, 6.55, 17.639], [3.523, 5.308, 22.363], [5.274, 7.971, 23.462], [1.033, 0.042, 17.617], [2.412, 9.288, 13.816], [2.399, 4.732, 18.353], [1.825, 8.469, 19.091], [0.027, 0.058, 22.363], [7.052, 5.371, 20.258], [0.922, 5.16, 15.222], [0.021, 3.874, 23.887], [5.272, 9.438, 22.074], [0.415, 8.55, 17.418], [6.383, 1.688, 18.664], [5.27, 5.998, 19.586], [5.376, 9.323, 19.655], [6.882, 4.494, 16.476], [8.432, 1.33, 18.611], [0.024, 6.684, 23.83], [3.525, 1.434, 23.836], [1.774, 4.188, 22.072], [0.85, 10.477, 14.46], [10.181, 4.987, 16.77], [8.776, 9.442, 22.07], [1.776, 1.461, 21.882], [8.777, 6.713, 21.876], [8.774, 2.721, 23.457], [0.024, 9.126, 23.888], [8.649, 9.788, 19.471], [7.021, 3.872, 23.883], [5.27, 1.459, 21.876], [7.025, 1.432, 23.827], [8.665, 6.486, 19.669], [1.719, 6.434, 19.578], [5.274, 6.71, 21.878], [1.844, 1.49, 14.96], [5.272, 2.722, 23.457], [8.773, 4.191, 22.069], [8.779, 1.462, 21.874], [0.023, 5.307, 22.362], [1.776, 6.71, 21.879], [7.024, 0.056, 22.361], [2.257, 1.924, 18.933], [3.524, 3.875, 23.89], [10.435, 3.083, 17.09], [7.023, 5.308, 22.362], [3.524, 0.057, 22.368], [0.004, 5.587, 20.173], [9.066, 9.671, 17.464], [4.736, 10.242, 15.218], [3.575, 3.059, 16.743], [3.686, 10.295, 20.241], [1.776, 9.436, 22.07], [8.775, 7.974, 23.458], [6.908, 0.169, 20.244], [3.523, 6.683, 23.834], [0.024, 1.433, 23.834], [5.271, 4.189, 22.068], [4.572, 7.7, 18.941], [7.024, 9.124, 23.887], [6.713, 2.562, 16.888], [10.441, 0.015, 20.208], [8.647, 4.6, 15.458], [5.515, 4.702, 15.105], [1.2, 7.038, 13.858], [5.547, 5.383, 17.745], [3.508, 5.751, 16.295], [2.772, 8.34, 16.303], [0.193, 8.717, 15.411], [5.622, 0.014, 18.054], [3.695, 8.89, 14.988], [9.672, 6.577, 12.125], [5.389, 5.641, 12.981], [4.838, 2.966, 19.132], [10.419, 3.107, 14.23], [8.472, 5.588, 17.865], [9.388, 9.362, 12.555], [3.464, 5.585, 20.3], [7.223, 10.224, 15.012], [7.23, 8.156, 19.654], [4.19, 2.147, 14.64], [3.248, 3.187, 18.362], [4.489, 7.478, 14.479]]}, "structure_after_r2SCAN": {"cell_angstrom": [10.5, 10.5, 29.0], "elements": "O O O O O O O O O Si O O Si Si O Si Si Si O O O O O O O Si O O O O O Si O O O O O O O O O O Si Si Si O Si O O O Si O O O Si Si O O Si Si Si O Si O Si Si O O Si O Si Si O Hf O O Hf Hf Hf O O Hf Hf O O O O Hf O O O O Hf Hf Hf Hf Hf O O O O Hf Hf O O O Hf O Hf O O O Hf Hf O O Hf O O Hf O Hf O O O Hf Hf O O O O O O Hf O O O O O O O O O O Sr O Sr O O O V O Sr O Sr O O O Sr O Sr V O", "tags": "0110111011010100010100100010011100100001110011011111110100010000010011112111221212211112112211111122211222221222112122222212122111112212221211111111111111111111111", "positions_angstrom": [[2.528, 2.356, 7.648], [2.7, 8.164, 10.571], [9.759, 0.416, 10.411], [9.384, 2.866, 5.376], [2.862, 5.61, 12.768], [0.528, 4.458, 11.826], [6.182, 3.064, 12.813], [5.701, 1.542, 8.034], [2.786, 3.201, 11.804], [2.85, 6.885, 9.55], [9.777, 0.232, 5.645], [2.253, 5.524, 10.216], [1.121, 2.605, 8.422], [9.631, 0.481, 12.024], [4.651, 5.591, 5.106], [5.046, 5.304, 8.26], [5.757, 1.38, 6.421], [10.35, 9.772, 9.432], [10.267, 6.33, 7.461], [8.407, 1.491, 12.401], [6.161, 8.542, 7.763], [0.676, 4.146, 8.266], [6.674, 10.092, 9.909], [8.3, 8.687, 6.094], [2.06, 7.514, 8.246], [2.782, 2.344, 6.03], [4.278, 2.127, 10.054], [6.246, 7.569, 5.32], [6.214, 5.723, 7.228], [10.194, 8.341, 10.21], [1.417, 10.003, 9.119], [9.594, 5.082, 11.354], [2.756, 3.814, 5.342], [6.211, 10.37, 5.946], [6.982, 2.362, 10.346], [10.495, 1.789, 7.581], [9.468, 9.701, 8.1], [2.093, 6.323, 5.937], [4.251, 1.66, 5.808], [5.341, 8.302, 10.594], [1.464, 2.216, 9.927], [4.04, 9.742, 8.906], [6.706, 8.83, 6.266], [8.045, 3.649, 5.962], [2.781, 9.69, 9.958], [2.856, 0.353, 11.102], [3.29, 5.213, 5.924], [7.701, 7.911, 11.158], [0.433, 0.967, 12.795], [4.409, 6.507, 9.172], [2.852, 1.952, 10.758], [5.624, 4.086, 9.106], [6.619, 9.755, 12.724], [8.44, 4.09, 11.882], [1.117, 7.121, 6.975], [7.413, 2.731, 11.894], [1.428, 1.684, 5.381], [7.371, 4.934, 5.134], [9.78, 4.975, 8.227], [2.165, 4.727, 11.664], [6.162, 5.963, 5.623], [6.855, 2.518, 5.986], [9.676, 9.382, 6.529], [8.59, 4.231, 7.402], [10.389, 1.69, 5.949], [5.543, 9.15, 9.162], [3.717, 4.89, 7.455], [0.492, 8.458, 6.284], [6.582, 9.139, 11.303], [9.366, 5.286, 9.762], [5.689, 2.474, 9.383], [9.247, 8.058, 11.487], [3.455, 9.545, 23.752], [1.777, 0.412, 19.398], [9.687, 8.504, 19.136], [9.73, 1.257, 15.256], [1.706, 3.145, 23.322], [1.707, 8.394, 23.32], [9.888, 1.604, 17.196], [6.958, 7.104, 23.689], [0.691, 6.969, 17.544], [3.455, 5.73, 22.222], [5.206, 8.393, 23.321], [1.045, 0.4, 17.382], [2.6, 9.613, 13.792], [2.275, 5.137, 18.195], [1.733, 8.883, 18.947], [-0.04, 0.48, 22.221], [6.989, 5.78, 20.114], [0.966, 5.562, 15.149], [-0.046, 4.295, 23.746], [5.205, 9.86, 21.932], [0.291, 8.931, 17.372], [6.291, 2.14, 18.671], [5.202, 6.407, 19.452], [5.287, 9.739, 19.543], [6.924, 4.904, 16.41], [8.337, 1.702, 18.471], [-0.043, 7.106, 23.688], [3.457, 1.855, 23.694], [1.707, 4.609, 21.93], [1.129, 10.81, 14.597], [10.201, 5.369, 16.672], [8.708, 9.864, 21.928], [1.708, 1.882, 21.74], [8.709, 7.135, 21.734], [8.706, 3.143, 23.315], [-0.043, 9.547, 23.746], [8.562, 10.203, 19.378], [6.953, 4.293, 23.742], [5.203, 1.881, 21.734], [6.957, 1.854, 23.685], [8.604, 6.88, 19.556], [1.67, 6.832, 19.455], [5.206, 7.132, 21.737], [2.155, 1.877, 14.826], [5.204, 3.144, 23.316], [8.706, 4.612, 21.927], [8.712, 1.884, 21.732], [-0.044, 5.729, 22.22], [1.709, 7.131, 21.737], [6.956, 0.477, 22.22], [2.16, 2.324, 18.779], [3.456, 4.296, 23.748], [10.478, 3.447, 16.956], [6.955, 5.729, 22.22], [3.456, 0.478, 22.226], [-0.056, 5.998, 20.035], [8.989, 10.046, 17.324], [5.138, 10.326, 15.114], [3.558, 3.474, 16.684], [3.599, 10.697, 20.12], [1.709, 9.858, 21.928], [8.708, 8.396, 23.317], [6.832, 0.588, 20.124], [3.456, 7.104, 23.692], [-0.044, 1.854, 23.692], [5.204, 4.61, 21.926], [4.463, 8.117, 18.881], [6.957, 9.545, 23.745], [6.623, 3.019, 16.886], [10.379, 0.46, 20.007], [8.695, 4.96, 15.364], [5.584, 4.957, 14.992], [1.334, 7.406, 13.746], [5.556, 5.872, 17.587], [3.549, 6.008, 16.092], [3.141, 8.544, 16.145], [0.294, 9.006, 15.345], [5.428, 0.555, 18.014], [3.981, 9.085, 14.805], [9.686, 6.588, 12.075], [5.39, 5.69, 12.84], [4.736, 3.474, 19.074], [10.702, 3.389, 14.265], [8.469, 5.996, 17.731], [9.465, 9.351, 12.496], [3.4, 5.954, 20.148], [7.627, 10.203, 14.919], [7.14, 8.582, 19.504], [4.623, 2.335, 14.881], [3.16, 3.616, 18.283], [4.592, 7.636, 14.15]]}, "run_times": ["melt and quench of 2 cells with the learned potential PET-MAD, 64 runs (163 atoms): 2,560 to 5,248 s each on 4 vCPUs (AMD EPYC, Intel Xeon).", "r²SCAN relaxation, 128 runs (163 atoms): 107 to 1,574 s each on 16 vCPUs (AMD EPYC, Intel Xeon).", "HSE06 single point, 4 runs (163 atoms): 439 to 1,027 s each on 16 vCPUs (AMD EPYC, Intel Xeon)."]}